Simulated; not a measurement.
{"formula": "FeOs2Be3", "space_group": "P6_3/mmc", "property": "Bader charges", "method": {"name": "r²SCAN, with Bader's analysis of the density", "program": "our DFT code", "known_error": "In our tests on over 100 crystals, our DFT code's and VASP's mean charges of an element differed by 0.01 e in the median, and by about 0.3 e at most, in perchlorates, where our DFT code's match a calculation with all the electrons."}, "notes": ["A Bader charge is not an oxidation state: in a salt it's usually smaller, and in an alloy it also counts how the atoms share the space.", "Our own script averages the atoms' charges, and gives any maximum of the density on a bond between two like atoms of a non-metal or metalloid to those atoms.", "Electrons between the atoms, as in an electride, count as an atom's unless the density has a maximum there.", "The values leave out spin–orbit coupling.", "The remaining notes are on the crystal's structure and ground state.", "r²SCAN puts the magnetic metals Cr, Fe and Co too low in energy beside many of their compounds, so one that has been made can seem unstable, most of all where that element is among its competing phases.", "r²SCAN can give a metal moments that are too large, or that the real one lacks, and can choose the wrong order."], "values": {"mean_charges_e": {"Fe": -1.38, "Os": -1.51, "Be": 1.56}, "mean_basin_volumes_Å3": {"Fe": 14.8, "Os": 19.6, "Be": 1.9}, "electrons_outside_the_atoms_per_formula_unit": 0.29}, "structure": {"cell": {"a": 4.447, "c": 7.102}, "sites": [["Fe", "2a", 0, 0, 0], ["Os", "4f", "1/3", "2/3", 0.0607], ["Be", "6h", 0.8275, 0.655, 0.25]], "relaxed_in": "r²SCAN", "starting_structure": "a calculated one, made by putting other elements into a structure from the Materials Project or the Crystallography Open Database and relaxing it with the learned potential PET-OMat"}, "ground_state": {"method": "r²SCAN", "program": "our DFT code", "energy_above_hull_meV_per_atom": 119, "magnetic_order": "antiferromagnetic"}, "notes_on_the_results": {"notes": ["The density has maxima away from the nuclei, whose 0.29 electrons per formula unit belong to no atom."]}, "run_times": {"this_property": ["Our DFT code, r²SCAN single point with Bader charges (12 atoms, 1,008 k-points, spin-polarised): 48 s on 16 vCPUs (Intel Xeon)."]}}